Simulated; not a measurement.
{"formula": "NiMn5O4(BO3)2", "space_group": "Pmc2_1", "property": "relaxed structure and formation energy", "method": {"name": "r²SCAN+U (U = 2.4 eV on Ni and 1.7 eV on Mn)", "program": "dft", "known_error": "On oxides and halides with a U in our tests, it missed measured formation enthalpies by 0.03 eV per atom and volumes by 1% on average. Its competing phases and elements may have used any of our builds. Put on one zero, their energies agreed within 0.13 meV per atom in nine of ten, but about one magnetic run in fifty ended in another state."}, "notes": ["A learned potential took the relaxation's first steps, and DFT finished it. No distortion of lower symmetry was looked for, except any that an order of spins or orbitals brings, so the crystal may be unstable against one.", "The hull is built from a list of measured and predicted phases of these elements, in the same method. Most of those were relaxed by a learned potential and then loosely by DFT, which in a few left the potential's cell as it was.", "The energies of the metals with a U, and of O₂, F₂ and Cl₂, each have a shift that is fitted to measured formation enthalpies.", "A label such as Mn1 counts that element's sites, in the structure's order.", "The formation energy is relative to Ni's fitted energy, Mn's fitted energy, α-rhombohedral B and O₂'s fitted energy.", "In our tests on oxides, the gap in r²SCAN with a U missed measured ones by 0.5 eV on average, and was about as often too wide as too narrow.", "r²SCAN+U can choose the wrong magnetic order, or give one to a crystal that really has none."], "caution": "Some of these results are doubtful; see the notes after them.", "values": {"formation_energy_eV_per_atom": -2.144, "energy_above_hull_meV_per_atom": 12, "band_gap_eV": 0.3, "gap_is_direct": false, "least_direct_gap_eV": 0.48, "density_g_per_cm3": 4.69, "volume_Å3_per_atom": 10.13, "magnetic_order": "antiferromagnetic", "kind_of_order_is_decided_in_this_method": false, "net_moment_μB_per_formula_unit": 0.0, "dimensions_of_bonding": 3, "is_polar": true, "nearest_neighbours_Å": {"B–O": 1.37, "Mn–O": 1.94, "Ni–O": 1.99}, "neighbours": {"Ni": "6 O at 1.99 to 2.14 Å [NiO₆ octahedron, angles 84 to 97°]", "Mn1, Mn2 and Mn4": "6 O at 2.04 to 2.22 Å [MnO₆ octahedron, angles 81 to 99°]", "Mn3 and Mn5": "6 O at 1.94 to 2.28 Å [MnO₆ octahedron, uneven bonds, angles 81 to 102°]", "B1 and B2": "3 O at 1.37 to 1.40 Å", "O1": "4 Mn (2 at 1.94, 1 at 2.04 and 1 at 2.13 Å)", "O2": "4 Mn (2 at 2.03 and 2 at 2.17 Å) and 1 Ni at 2.11 Å", "O3": "3 Mn (2 at 1.95 and 1 at 2.14 Å) and 1 Ni at 1.99 Å", "O4": "5 Mn (2 at 2.05, 2 at 2.16 and 1 at 2.21 Å)", "O5, O7, O9 and O10": "1 B at 1.37 to 1.39 Å and 3 Mn at 2.16 to 2.28 Å", "O6 and O8": "1 B at 1.39 to 1.40 Å, 2 Ni at 2.12 to 2.14 Å and 1 Mn at 2.16 to 2.20 Å"}, "shortest_distances_of_other_pairs_Å": {"Mn–Mn": 2.85, "Ni–Ni": 3.02, "Ni–Mn": 3.14}, "lowest_mixture_of_other_formulas": [{"formula": "Mn3(BO3)2", "space_group": "Pnnm", "share_of_atoms": 0.458, "formation_energy_eV_per_atom": -2.359}, {"formula": "Mn3O4", "space_group": "I4_1/amd", "share_of_atoms": 0.292, "formation_energy_eV_per_atom": -2.061}, {"formula": "Ni2MnO2(BO3)", "space_group": "Pbam", "share_of_atoms": 0.25, "formation_energy_eV_per_atom": -1.895, "structure_is_by_analogy": true}], "energy_above_that_mixture_meV_per_atom": 12}, "structure": {"cell": {"a": 3.023, "b": 9.395, "c": 12.841}, "sites": [["Ni", "2a", 0, 0.2521, 0], ["Mn", "2a", 0, 0.2424, 0.4466], ["Mn", "2a", 0, 0.2526, 0.7217], ["Mn", "2b", 0.5, 0.0038, 0.6044], ["Mn", "2b", 0.5, 0.2539, 0.2214], ["Mn", "2b", 0.5, 0.4894, 0.8434], ["B", "2b", 0.5, 0.0307, 0.8606], ["B", "2b", 0.5, 0.4781, 0.5824], ["O", "2a", 0, 0.1305, 0.5824], ["O", "2a", 0, 0.1329, 0.1393], ["O", "2a", 0, 0.3623, 0.8674], ["O", "2a", 0, 0.3732, 0.3038], ["O", "2b", 0.5, 0.1007, 0.767], ["O", "2b", 0.5, 0.1068, 0.9536], ["O", "2b", 0.5, 0.1173, 0.3621], ["O", "2b", 0.5, 0.3735, 0.0773], ["O", "2b", 0.5, 0.4005, 0.4912], ["O", "2b", 0.5, 0.4085, 0.6766]], "relaxed_in": "r²SCAN+U (U = 2.4 eV on Ni and 1.7 eV on Mn)", "before_relaxation": {"source": "a calculated one from the Materials Project", "space_group": "Pmc2_1", "cell": {"a": 3.087, "b": 9.511, "c": 12.934}, "sites": [["Ni", "2a", 0, 0.2502, 0], ["Mn", "2a", 0, 0.2472, 0.4467], ["Mn", "2a", 0, 0.2505, 0.7229], ["Mn", "2b", 0.5, 0.0041, 0.6053], ["Mn", "2b", 0.5, 0.2526, 0.2209], ["Mn", "2b", 0.5, 0.4896, 0.841], ["B", "2b", 0.5, 0.0282, 0.8613], ["B", "2b", 0.5, 0.4786, 0.5824], ["O", "2a", 0, 0.1327, 0.5806], ["O", "2a", 0, 0.1346, 0.1392], ["O", "2a", 0, 0.3625, 0.8673], ["O", "2a", 0, 0.3713, 0.3031], ["O", "2b", 0.5, 0.0973, 0.7674], ["O", "2b", 0.5, 0.1051, 0.9539], ["O", "2b", 0.5, 0.1194, 0.3636], ["O", "2b", 0.5, 0.3737, 0.0773], ["O", "2b", 0.5, 0.4018, 0.4906], ["O", "2b", 0.5, 0.4083, 0.6761]]}}, "notes_on_the_results": {"notes": ["A like structure relaxes to a lower minimum, which may have another magnetic order, so the kind of order isn't decided.", "Through its 6 O, Ni shares edges with 2 Ni and 4 Mn, and corners with 3 Mn and 4 B. Through its 6 O, each Mn shares edges with 0 to 2 Ni and 5 to 7 Mn, and corners with 0 to 2 Ni, 1 to 4 Mn (Mn–O–Mn 116 to 165°) and 2 to 4 B. Through its 3 O, each B shares corners with 2 Ni and 7 Mn.", "Another structure of this formula, one from the Materials Project in space group Pmc2_1, which starts out like the crystal and relaxes to a lower minimum, lies 9 meV per atom below the crystal. That structure has a formation energy of −2.153 eV per atom and 10.1 Å³ per atom, and is listed with 36 atoms in its primitive cell. On its own mesh of k-points, that structure's gap is 0.6 eV in r²SCAN+U (a full calculation may find another magnetic order, and a gap that differs by about 1 eV).", "The magnetic order is undecided, since the lowest states are too close to rank with confidence.", "The gap depends on the order: in r²SCAN+U and on the same k-points, another state, with a net moment of 21.0 μB per formula unit, has a gap that is 0.16 eV narrower.", "Occupations of the d shells' natural orbitals, out of 1 for each spin, with U = 1.7 eV on Mn and 2.4 eV on Ni: Ni, majority 1.00 × 4, 0.99 and minority 1.00, 0.99 × 2, 0.16, 0.12; Mn1, majority 1.00 × 3, 0.99, 0.98 and minority 0.11, 0.09, 0.03 × 2, 0.02; Mn2, majority 1.00 × 2, 0.99 × 2, 0.96 and minority 0.10, 0.09, 0.03 × 2, 0.02; Mn3, majority 1.00 × 3, 0.99, 0.54 and minority 0.21, 0.14, 0.07, 0.06, 0.05. Other sites are left out.", "The electrons with a U may settle in several states, and this is the lowest that a search found in this cell.", "The band gap is indirect, from the zone-boundary point k = (0, 0.5, 0) to the zone-boundary point k = (0.5, 0.5, 0.5). The least direct gap lies at the zone-boundary point k = (0.5, 0.5, 0.5). Here k is in the reciprocal axes of the conventional cell."]}, "run_times": {"relaxation_and_ground_state": ["The learned potential PET-OMat, first guess at the structure, which DFT may not use (36 atoms): 14 s on 4 vCPUs (AMD EPYC).", "r²SCAN+U single point, 4 runs (36 atoms, spin-polarised): from 27 s (12 k-points, light settings) to 64 s (24 k-points) on 4 vCPUs (AMD EPYC), summing to 2.9 min.", "r²SCAN+U single point, 62 runs (spin-polarised): from 14 s (36 atoms, 32 k-points, light settings) to 66 s (36 atoms, 108 k-points) on 16 vCPUs, summing to 30 min.", "r²SCAN+U search for the lowest filling of the orbitals, 2 runs (36 atoms, 10 k-points, spin-polarised, light settings): 54 s to 2.9 min each on 4 vCPUs (AMD EPYC).", "r²SCAN+U relaxation, 8 runs (spin-polarised): from 62 s (36 atoms, 60 k-points, 5 steps) to 6.4 min (72 atoms, 45 k-points, 9 steps) on 16 vCPUs (AMD EPYC), summing to 15 min.", "r²SCAN+U single point with band energies, 2 runs (36 atoms, 108 k-points, spin-polarised): 62 s (bands at 21 k-points) and 1.7 min (bands at 109 k-points) on 16 vCPUs (AMD EPYC).", "Together these used 13 vCPU-hours."]}}